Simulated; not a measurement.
{"formula": "BiSiF7", "space_group": "P2_1", "property": "Raman spectrum", "method": {"name": "harmonic modes at Γ, from force constants, Born charges and Raman tensors by perturbation theory in r²SCAN, with Placzek's formula for a powder's areas at 532 nm and 300 K, off resonance", "program": "The DFT code, with our own scripts for the modes, their symmetries and their areas", "known_error": "In our tests on 40 insulators, half of 110 measured Raman lines were met within 1.4%, and nine in ten within 7%; the line of largest area was the one that is measured strongest in 8 of 10 crystals (whose spectra we took from memory), and no efficiency was set against a measured one."}, "notes": ["Strongest means of largest area. Widths aren't calculated, and a narrow line may stand taller.", "Only a few kinds of bond are examined in naming a mode's motion, so it may also stretch others.", "The vibrations are calculated without spin–orbit coupling, which can shift them with such heavy atoms.", "Stability away from Γ wasn't calculated.", "The remaining notes are on the crystal's structure and ground state.", "Without spin–orbit coupling, the gap in r²SCAN of a compound of Pb, Bi or Po can be far wider than the real one, as it is in PbTe and Bi₂Te₃.", "With spin–orbit coupling a gap in r²SCAN is usually too narrow, so it needn't be nearer the real one than the gap without."], "caution": "Some of these results are doubtful; see the notes after them.", "values": {"lines_allowed_by_symmetry": 51, "strongest_line_cm-1": 157, "strongest_line_percent_of_area": 12, "strongest_line_efficiency_1e-9_per_cm_per_sr": 16, "total_efficiency_1e-9_per_cm_per_sr": 130, "lines": [{"frequency_cm-1": 59, "symmetry": "A", "area_percent_of_strongest": 26, "kinetic_energy_and_motion": "F 91%; turns SiF₆ groups"}, {"frequency_cm-1": 65, "symmetry": "B", "area_percent_of_strongest": "<1", "kinetic_energy_and_motion": "F 94%; turns SiF₆ groups"}, {"frequency_cm-1": 71, "symmetry": "A", "area_percent_of_strongest": 6, "kinetic_energy_and_motion": "Bi 77%, F 19%"}, {"frequency_cm-1": 76, "symmetry": "B", "area_percent_of_strongest": 2, "kinetic_energy_and_motion": "F 70%, Bi 26%"}, {"frequency_cm-1": 86, "symmetry": "B", "area_percent_of_strongest": 8, "kinetic_energy_and_motion": "F 72%, Bi 22%"}, {"frequency_cm-1": 93, "symmetry": "A", "area_percent_of_strongest": 5, "kinetic_energy_and_motion": "F 86%; turns SiF₆ groups"}, {"frequency_cm-1": 105, "symmetry": "A", "area_percent_of_strongest": 8, "kinetic_energy_and_motion": "F 62%, Bi 33%"}, {"frequency_cm-1": 111, "symmetry": "B", "area_percent_of_strongest": 16, "kinetic_energy_and_motion": "F 53%, Bi 40%; shifts SiF₆ groups"}, {"frequency_cm-1": 119, "symmetry": "A", "area_percent_of_strongest": 45, "kinetic_energy_and_motion": "Bi 63%, F 37%"}, {"frequency_cm-1": 126, "symmetry": "A", "area_percent_of_strongest": 17, "kinetic_energy_and_motion": "F 91%; turns SiF₆ groups"}, {"frequency_cm-1": 130, "symmetry": "B", "area_percent_of_strongest": 11, "kinetic_energy_and_motion": "F 52%, Bi 44%"}, {"frequency_cm-1": 135, "symmetry": "A", "area_percent_of_strongest": 36, "kinetic_energy_and_motion": "F 73%, Bi 19%; shifts SiF₆ groups"}, {"frequency_cm-1": 144, "symmetry": "B", "area_percent_of_strongest": 6, "kinetic_energy_and_motion": "F 64%, Bi 32%"}, {"frequency_cm-1": 148, "symmetry": "B", "area_percent_of_strongest": 1, "kinetic_energy_and_motion": "F 95%; turns SiF₆ groups"}, {"frequency_cm-1": 157, "symmetry": "A", "area_percent_of_strongest": 100, "kinetic_energy_and_motion": "F 84%; shifts SiF₆ groups"}, {"frequency_cm-1": 209, "symmetry": "A", "area_percent_of_strongest": 7, "kinetic_energy_and_motion": "F 98%"}, {"frequency_cm-1": 221, "symmetry": "B", "area_percent_of_strongest": 15, "kinetic_energy_and_motion": "F 96%"}, {"frequency_cm-1": 229, "symmetry": "A", "area_percent_of_strongest": 73, "kinetic_energy_and_motion": "F 82%, Bi 17%"}, {"frequency_cm-1": 241, "symmetry": "A", "area_percent_of_strongest": 12, "kinetic_energy_and_motion": "F 100%; bends SiF₆ groups"}, {"frequency_cm-1": 246, "symmetry": "B", "area_percent_of_strongest": 7, "kinetic_energy_and_motion": "F 99%; bends SiF₆ groups"}, {"frequency_cm-1": 248, "symmetry": "B", "area_percent_of_strongest": 7, "kinetic_energy_and_motion": "F 96%"}, {"frequency_cm-1": 265, "symmetry": "A", "area_percent_of_strongest": 16, "kinetic_energy_and_motion": "F 99%; bends SiF₆ groups"}, {"frequency_cm-1": 272, "symmetry": "B", "area_percent_of_strongest": 2, "kinetic_energy_and_motion": "F 100%; bends SiF₆ groups"}, {"frequency_cm-1": 278, "symmetry": "A", "area_percent_of_strongest": 5, "kinetic_energy_and_motion": "F 99%; bends SiF₆ groups"}, {"frequency_cm-1": 286, "symmetry": "B", "area_percent_of_strongest": 1, "kinetic_energy_and_motion": "F 99%"}, {"frequency_cm-1": 329, "symmetry": "A", "area_percent_of_strongest": 2, "kinetic_energy_and_motion": "F 99%; stretches Bi–F"}, {"frequency_cm-1": 340, "symmetry": "B", "area_percent_of_strongest": 1, "kinetic_energy_and_motion": "F 99%; stretches Bi–F"}, {"frequency_cm-1": 368, "symmetry": "A", "area_percent_of_strongest": "<1", "kinetic_energy_and_motion": "F 100%; bends SiF₆ groups"}, {"frequency_cm-1": 377, "symmetry": "B", "area_percent_of_strongest": 1, "kinetic_energy_and_motion": "F 100%; bends SiF₆ groups"}, {"frequency_cm-1": 388, "symmetry": "A", "area_percent_of_strongest": 4, "kinetic_energy_and_motion": "F 99%; bends SiF₆ groups"}, {"frequency_cm-1": 389, "symmetry": "B", "area_percent_of_strongest": 1, "kinetic_energy_and_motion": "F 100%; bends SiF₆ groups"}, {"frequency_cm-1": 392, "symmetry": "B", "area_percent_of_strongest": 3, "kinetic_energy_and_motion": "F 100%; bends SiF₆ groups"}, {"frequency_cm-1": 397, "symmetry": "A", "area_percent_of_strongest": 24, "kinetic_energy_and_motion": "F 100%; bends SiF₆ groups"}, {"frequency_cm-1": 439, "symmetry": "A", "area_percent_of_strongest": 53, "kinetic_energy_and_motion": "F 95%; stretches Si–F antisymmetrically"}, {"frequency_cm-1": 456, "symmetry": "B", "area_percent_of_strongest": 59, "kinetic_energy_and_motion": "F 85%; stretches Si–F antisymmetrically"}, {"frequency_cm-1": 465, "symmetry": "A", "area_percent_of_strongest": 23, "kinetic_energy_and_motion": "F 85%; stretches Bi–F"}, {"frequency_cm-1": 469, "symmetry": "B", "area_percent_of_strongest": 8, "kinetic_energy_and_motion": "F 75%, Si 24%; bends SiF₆ groups"}, {"frequency_cm-1": 470, "symmetry": "A", "area_percent_of_strongest": 12, "kinetic_energy_and_motion": "F 84%, Si 15%; bends SiF₆ groups"}, {"frequency_cm-1": 473, "symmetry": "B", "area_percent_of_strongest": 9, "kinetic_energy_and_motion": "F 82%, Si 17%; bends SiF₆ groups"}, {"frequency_cm-1": 483, "symmetry": "B", "area_percent_of_strongest": 5, "kinetic_energy_and_motion": "F 80%, Si 19%; bends SiF₆ groups"}, {"frequency_cm-1": 486, "symmetry": "A", "area_percent_of_strongest": 17, "kinetic_energy_and_motion": "F 86%; bends SiF₆ groups"}, {"frequency_cm-1": 490, "symmetry": "A", "area_percent_of_strongest": 5, "kinetic_energy_and_motion": "F 82%, Si 16%; bends SiF₆ groups"}, {"frequency_cm-1": 559, "symmetry": "B", "area_percent_of_strongest": 1, "kinetic_energy_and_motion": "F 96%; stretches Si–F antisymmetrically"}, {"frequency_cm-1": 652, "symmetry": "B", "area_percent_of_strongest": 10, "kinetic_energy_and_motion": "F 61%, Si 39%; stretches Si–F antisymmetrically"}, {"frequency_cm-1": 661, "symmetry": "A", "area_percent_of_strongest": 9, "kinetic_energy_and_motion": "F 50%, Si 50%; stretches Si–F antisymmetrically"}, {"frequency_cm-1": 683, "symmetry": "B", "area_percent_of_strongest": 13, "kinetic_energy_and_motion": "Si 50%, F 49%; stretches Si–F antisymmetrically"}, {"frequency_cm-1": 692, "symmetry": "A", "area_percent_of_strongest": 18, "kinetic_energy_and_motion": "F 59%, Si 41%; stretches Si–F"}, {"frequency_cm-1": 695, "symmetry": "B", "area_percent_of_strongest": 6, "kinetic_energy_and_motion": "Si 60%, F 40%; stretches Si–F antisymmetrically"}, {"frequency_cm-1": 701, "symmetry": "A", "area_percent_of_strongest": 21, "kinetic_energy_and_motion": "Si 61%, F 38%; stretches Si–F antisymmetrically"}, {"frequency_cm-1": 707, "symmetry": "B", "area_percent_of_strongest": 3, "kinetic_energy_and_motion": "F 73%, Si 27%; stretches Si–F"}, {"frequency_cm-1": 714, "symmetry": "A", "area_percent_of_strongest": 92, "kinetic_energy_and_motion": "F 66%, Si 34%; stretches Si–F"}], "optical_modes_by_where_symmetry_allows_them": {"Raman and infrared": "26A + 25B"}, "mean_electronic_permittivity": 2.42}, "structure": {"cell": {"a": 5.915, "b": 5.185, "c": 7.864, "beta": 100.4}, "sites": [["Bi", "2a", 0.1689, 0, 0.1841], ["Si", "2a", 0.2996, 0.0233, 0.7174], ["F", "2a", 0.0681, 0.8357, 0.7176], ["F", "2a", 0.1031, 0.6301, 0.0387], ["F", "2a", 0.127, 0.2921, 0.7105], ["F", "2a", 0.2535, 0.0156, 0.5013], ["F", "2a", 0.3488, 0.0452, 0.9386], ["F", "2a", 0.4739, 0.7227, 0.2852], ["F", "2a", 0.4752, 0.7674, 0.732]], "relaxed_in": "r²SCAN", "starting_structure": "a guess, made by putting other elements into another crystal's structure, and relaxing or resizing it with learned potentials"}, "ground_state": {"method": "r²SCAN", "program": "dft", "energy_above_hull_meV_per_atom": 0, "magnetic_order": "none"}, "notes_on_the_results": {"notes": ["The line at 714 cm⁻¹ is 92% as strong as the strongest, so a small error could make them change places.", "In the vibration at 157 cm⁻¹, with the largest move of an atom taken as 0.1 Å, the first-order changes of length include −0.04 to +0.06 Å for Bi–F (2.23 to 2.51 Å long, and changing most at 2.33).", "For the three strongest lines, the sites with at least 15% of the kinetic energy are: F6 (27%) and F3 (19%) in the A line at 157 cm⁻¹; F4 (39%) and Si (34%) in the A line at 714 cm⁻¹; F2 (73%) and Bi (17%) in the A line at 229 cm⁻¹. An element's sites are numbered in the structure's order.", "Polar modes are given at their transverse frequencies, with only the Raman area that is scattered within about 15 cm⁻¹ of those. Their longitudinal and oblique waves scatter at other frequencies, up to 834 cm⁻¹, and are left out of the lines, the total and the shares."]}, "run_times": {"this_property": ["r²SCAN DFPT Γ-point phonons, permittivity and Born charges with their ground state (18 atoms, 48 k-points, further k-points of its own for the field's response): 45 s on 16 vCPUs (AMD EPYC).", "r²SCAN DFPT Raman tensors and χ⁽²⁾ with their ground state (18 atoms, 18 k-points, 48-point k-mesh for the density and further k-points of its own for the field's response): 62 s on 16 vCPUs (AMD EPYC).", "Together these used 29 vCPU-minutes."]}}